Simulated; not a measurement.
{"formula": "GdVO4", "space_group": "I4_1/amd", "property": "vacancy", "of": {"defect": "Gd vacancy", "charge": 0}, "method": {"name": "r²SCAN supercell, relaxed in a fixed cell", "program": "dft", "known_error": "In 25 pure metals the vacancy's energy was 0.3 eV from the measured one on average and up to 1.1 eV off, and five vacancies other than O's in compounds with a gap were 0.2 to 1.1 eV too low; no alloy or metallic compound was checked, and of magnetic compounds only two oxides, whose O vacancies were 0.3 and 0.9 eV too high."}, "notes": ["It is in an antiferromagnetic supercell of 72 atoms that repeats every 10.2 Å.", "In the compound the chemical potential of Gd is at most its element's, and wherever it is lower, the vacancy costs less by as much.", "Only the neutral defect was calculated, though in a crystal with a gap a charged one may cost less.", "The remaining notes are on the crystal's structure and ground state.", "In a wide-gap oxide of Ti, V, Nb, Ta, Mo or W, the gap in r²SCAN is typically 0 to 15% below the measured edge of absorption, by our tests.", "r²SCAN can choose the wrong magnetic order, or give one to a crystal that really has none."], "caution": "Some of these results are doubtful; see the notes after them.", "values": {"formation_energy_with_its_atom_put_in_its_element_eV": 15.84, "the_same_with_no_atom_moved_eV": 17.04, "element_as": "ferromagnetic hcp Gd (space group P6_3/mmc)", "change_of_net_moment_muB": 6.0}, "structure": {"origin_choice": 2, "cell": {"a": 7.214, "c": 6.34}, "sites": [["Gd", "4a", 0, 0.75, 0.125], ["V", "4b", 0, 0.25, 0.375], ["O", "16h", 0, 0.0676, 0.2032]], "relaxed_in": "r²SCAN", "starting_structure": "a measured one from the Crystallography Open Database"}, "ground_state": {"method": "r²SCAN", "program": "dft", "energy_above_hull_meV_per_atom": 0, "magnetic_order": "antiferromagnetic"}, "notes_on_the_results": {"notes": ["Relaxing moves the nearest atoms: 8 O by between 0.25 Å inwards and 0.35 Å outwards. That counts only the distance from the site, and the whole move is up to 0.97 Å. The distances that shorten by 0.4 Å or more, to under 3.6 Å, are 1 O–O from 3.08 to 1.43 Å, 1 O–V from 3.52 to 2.65 Å, 1 O–V from 3.87 to 2.85 Å, 1 Gd–O from 4.41 to 3.58 Å, 1 O–O from 3.66 to 3.10 Å, 1 O–O from 3.66 to 3.21 Å and 1 more, which may include new bonds.", "The crystal's gap in r²SCAN is 3.38 eV, and the vacancy leaves 1.0 empty states in it, about 0.6 eV above the valence band. Further empty levels lie down to about 0.3 eV under the conduction band, and its filled levels lie up to about 0.1 eV above the valence band.", "Many real oxides, nitrides and halides trap a hole on one or two anions beside a cation's vacancy, and a functional without exact exchange tends to spread it. So such a vacancy's empty levels may lie much deeper in the gap, and nothing here shows that it is a shallow acceptor.", "A learned potential (PET-OMat) gave DFT its first guess. It also pushed the atoms around this vacancy to look for other minima, and the lowest that it reached in that way led DFT to the form that counts. Such a search can miss a still lower one. Four further starting structures for DFT had a new bond between two of the vacancy's anions. Those gave no clearly lower form. Also relaxed: the same site from a starting structure with bonded anions, 0.39 eV higher (its largest move is O's 1.70 Å, its shortest new contact is O–O at 1.32 Å and its highest filled level lies about 0.5 eV above the valence band); the same site from its first guess, 0.80 eV higher (its largest move is O's 0.12 Å)."]}, "run_times": {"this_property": ["The learned potential PET-OMat, relaxations of a supercell with a vacancy (71 atoms, 1 defect position): 2.1 min on 16 vCPUs (AMD EPYC).", "r²SCAN relaxation in a fixed cell, 7 runs (9 k-points, spin-polarised): from 83 s (71 atoms, 6 steps) to 6.1 min (71 atoms, 19 steps) on 16 vCPUs (AMD EPYC), summing to 28 min.", "r²SCAN single point, 3 runs (71 atoms, spin-polarised): from 53 s (9 k-points) to 96 s (16 k-points) on 16 vCPUs (AMD EPYC), summing to 3.9 min.", "r²SCAN single point, 2 runs (12 atoms, spin-polarised): 26 s (54 k-points) and 28 s (96 k-points) on 4 vCPUs (AMD EPYC).", "Together these used 9.2 vCPU-hours.", "Its runs, timed or not, include those on the perfect crystal, but not any shared ones behind its element's energy."]}}